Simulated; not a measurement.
{"material": "amorphous Ta₀.₉Al₀.₁O₂.₄ on Ge", "family": "amorphous insulators on silicon, germanium and other cubic channels", "design": {"channel": "Ge", "host": "Ta", "guest": "Al", "share": 0.1, "nitrogen": 0}, "what": "one cell of amorphous Ta₀.₉Al₀.₁O₂.₄", "formula": "Al3Ta27O72", "method": "Quenched from the melt with the learned potential PET-MAD, which also gave the vibrations, and relaxed with its cell in r²SCAN (our DFT code). The gap with vibrations is from one snapshot, so its difference from the gap at rest is noisy. A gap is at Γ. It passes over one filled level for every 20 anions, and up to as many empty ones that are spread over fewer than ten atoms. The optical permittivity is from r²SCAN in VASP.", "check_against_measurements": {"summary": "This method failed its check, against internal photoemission from one group on 12 channels and photoemission from seven groups on silicon. Between channels, a change in the insulator's conduction edge over the channel's valence edge was 0.68 eV off (root mean square), where 0.5 was allowed and predicting no change gives 0.70. A change of insulator was 0.69 eV off for electrons, against 0.64, and 0.87 for holes, against 0.92. Without silica, both were about twice as far off as predicting no change. Against internal photoemission, the conduction edges of insulators other than silica lay 0.5 eV too low on silicon, on average, and 0.5 eV too high on germanium. Barriers for holes were 0.7 eV too high on average, and Al₂O₃'s and HfO₂'s on silicon 0.9 to 2.3 eV too high. Nine of the alloy channels weren't compared, SiGe among them. The channel's gap, which the barrier for electrons subtracts, is unchecked, as are the density, the permittivity and the bonds.", "properties": {}}, "caveats": ["By our own rule, a cell is partly crystallised if its cations' strongest Bragg peak is over half a perfect crystal's. Glassy ones have 0.15 to 0.4 of it, and some lie between.", "The hybrid's gaps of these glasses can miss those of real films by about 2 eV either way. Silica's is 9.9 eV against a measured 8.9 (Afanas'ev and Stesmans, 2000)."], "quench_ps": 13.8, "partly_crystallised": false, "density_g_cm3": 6.702, "optical_permittivity_zz": 3.918, "gap_ev": {"r2scan": 4.165, "hse06": 5.235, "dielectric_dependent_pbe0": 6.053, "dielectric_dependent_pbe0_with_vibrations": 5.676}, "cations": {"Al": {"anions_around": 4.333, "median_bond_angstrom": 1.781}, "Ta": {"anions_around": 5.63, "median_bond_angstrom": 1.961}}, "largest_force_left_ev_angstrom": 0.027, "structure_from_learned_potential": {"lattice_angstrom": [[11.425, 0.0, 0.0], [0.0, 11.425, 0.0], [0.0, 0.0, 11.425]], "sites_fractional": [["O", 0.0531, 0.5545, 0.1778], ["Ta", 0.579, 0.4987, 0.4549], ["Ta", 0.2767, 0.9052, 0.7401], ["O", 0.1017, 0.2221, 0.2844], ["Ta", 0.3447, 0.0272, 0.9947], ["O", 0.9273, 0.0608, 0.1788], ["O", 0.5261, 0.6805, 0.9623], ["Ta", 0.6501, 0.0883, 0.1007], ["O", 0.36, 0.8687, 0.0254], ["O", 0.9353, 0.4587, 0.0024], ["Ta", 0.9334, 0.216, 0.2256], ["O", 0.2424, 0.5684, 0.6013], ["O", 0.6402, 0.6385, 0.3984], ["O", 0.0825, 0.0486, 0.4434], ["O", 0.9258, 0.8458, 0.7738], ["Ta", 0.0735, 0.558, 0.0136], ["O", 0.7532, 0.8681, 0.2976], ["O", 0.6067, 0.0313, 0.2469], ["Ta", 0.3301, 0.8794, 0.4571], ["O", 0.172, 0.4495, 0.9441], ["O", 0.3153, 0.2223, 0.2747], ["Ta", 0.6446, 0.9588, 0.4023], ["O", 0.5563, 0.7509, 0.2101], ["O", 0.8496, 0.255, 0.8826], ["O", 0.276, 0.9855, 0.5991], ["O", 0.3534, 0.7813, 0.6031], ["O", 0.0465, 0.26, 0.0863], ["O", 0.3547, 0.6403, 0.1204], ["O", 0.2894, 0.3626, 0.7097], ["O", 0.6908, 0.5479, 0.1751], ["Ta", 0.1974, 0.3158, 0.8342], ["O", 0.4502, 0.3545, 0.4462], ["Ta", 0.3134, 0.4046, 0.5368], ["O", 0.4541, 0.536, 0.3128], ["O", 0.7852, 0.6829, 0.6696], ["O", 0.2925, 0.0094, 0.3605], ["O", 0.2758, 0.2385, 0.9672], ["Ta", 0.3851, 0.6421, 0.6926], ["O", 0.4918, 0.9342, 0.4536], ["Ta", 0.8993, 0.8896, 0.1627], ["O", 0.2281, 0.0742, 0.1056], ["O", 0.0402, 0.3511, 0.7927], ["O", 0.5255, 0.3421, 0.1924], ["O", 0.7587, 0.9685, 0.068], ["O", 0.1678, 0.926, 0.87], ["Ta", 0.2033, 0.2407, 0.1261], ["Ta", 0.7075, 0.7046, 0.2461], ["O", 0.9921, 0.8641, 0.2922], ["O", 0.0809, 0.5953, 0.4203], ["Ta", 0.641, 0.6873, 0.8511], ["Ta", 0.0457, 0.8053, 0.8758], ["O", 0.7522, 0.9748, 0.7091], ["Ta", 0.7753, 0.9859, 0.8703], ["O", 0.706, 0.0885, 0.4726], ["O", 0.6937, 0.3754, 0.0187], ["Ta", 0.9699, 0.1949, 0.7818], ["O", 0.2745, 0.3957, 0.1498], ["O", 0.6994, 0.8461, 0.5189], ["Ta", 0.9615, 0.5257, 0.3279], ["O", 0.1792, 0.6982, 0.9735], ["O", 0.8318, 0.4259, 0.7405], ["O", 0.8982, 0.4635, 0.475], ["O", 0.16, 0.8218, 0.4749], ["O", 0.6688, 0.0963, 0.9202], ["Ta", 0.2037, 0.1426, 0.3994], ["Ta", 0.8119, 0.4124, 0.9127], ["O", 0.2518, 0.4368, 0.3911], ["O", 0.5498, 0.6638, 0.7159], ["Al", 0.0234, 0.8998, 0.4415], ["O", 0.8756, 0.3869, 0.2359], ["Ta", 0.8408, 0.5284, 0.6196], ["Ta", 0.8277, 0.8428, 0.62], ["O", 0.8949, 0.1932, 0.3793], ["Al", 0.8564, 0.1162, 0.5057], ["Ta", 0.1078, 0.675, 0.5667], ["Ta", 0.6903, 0.3869, 0.1923], ["O", 0.3478, 0.5835, 0.8417], ["O", 0.3601, 0.0264, 0.8301], ["O", 0.9265, 0.053, 0.8664], ["O", 0.9603, 0.7729, 0.5344], ["Ta", 0.3525, 0.7035, 0.9722], ["O", 0.1491, 0.7715, 0.7186], ["O", 0.8585, 0.6409, 0.3236], ["Ta", 0.3823, 0.3832, 0.2738], ["O", 0.9839, 0.6514, 0.9064], ["O", 0.6802, 0.4851, 0.5799], ["O", 0.0014, 0.5827, 0.649], ["O", 0.8154, 0.7468, 0.1247], ["Al", 0.4282, 0.6759, 0.2497], ["O", 0.3534, 0.7602, 0.3508], ["O", 0.6672, 0.3969, 0.3594], ["O", 0.7334, 0.5638, 0.8874], ["O", 0.9, 0.9685, 0.5202], ["O", 0.1359, 0.1623, 0.7943], ["O", 0.7476, 0.2118, 0.1627], ["O", 0.9905, 0.8665, 0.0245], ["O", 0.3781, 0.7907, 0.8111], ["O", 0.4464, 0.5217, 0.5785], ["O", 0.7125, 0.8289, 0.8859], ["O", 0.4837, 0.0876, 0.0545], ["O", 0.246, 0.2449, 0.5203], ["O", 0.9095, 0.1825, 0.6337]]}, "structure_after_r2scan": {"lattice_angstrom": [[11.492, -0.287, 0.247], [-0.287, 11.741, -0.305], [0.247, -0.305, 11.255]], "sites_fractional": [["O", 0.0471, 0.5645, 0.1728], ["Ta", 0.5779, 0.5039, 0.4559], ["Ta", 0.2862, 0.9042, 0.7418], ["O", 0.1027, 0.21, 0.2815], ["Ta", 0.3503, 0.0062, 0.0006], ["O", 0.9161, 0.0602, 0.1927], ["O", 0.5207, 0.6829, 0.946], ["Ta", 0.6503, 0.0749, 0.1126], ["O", 0.36, 0.8565, 0.0393], ["O", 0.9202, 0.4742, 0.9923], ["Ta", 0.9343, 0.215, 0.2322], ["O", 0.2381, 0.5786, 0.5957], ["O", 0.6397, 0.6395, 0.3997], ["O", 0.0904, 0.0445, 0.4427], ["O", 0.9326, 0.8594, 0.7798], ["Ta", 0.0627, 0.572, 0.0071], ["O", 0.7556, 0.8601, 0.3011], ["O", 0.6144, 0.0197, 0.262], ["Ta", 0.3333, 0.8862, 0.453], ["O", 0.1621, 0.4656, 0.9444], ["O", 0.3153, 0.2232, 0.2632], ["Ta", 0.6518, 0.9502, 0.4138], ["O", 0.5673, 0.7299, 0.2008], ["O", 0.8268, 0.2567, 0.8691], ["O", 0.284, 0.9854, 0.6055], ["O", 0.351, 0.7876, 0.5993], ["O", 0.044, 0.2589, 0.0902], ["O", 0.3524, 0.6345, 0.1162], ["O", 0.275, 0.376, 0.7041], ["O", 0.7068, 0.5366, 0.178], ["Ta", 0.1863, 0.327, 0.8347], ["O", 0.4444, 0.3608, 0.4399], ["Ta", 0.3059, 0.4098, 0.534], ["O", 0.4523, 0.5366, 0.3083], ["O", 0.784, 0.6879, 0.6779], ["O", 0.3058, 0.0132, 0.3612], ["O", 0.2652, 0.2649, 0.9608], ["Ta", 0.3807, 0.6526, 0.6865], ["O", 0.4969, 0.9339, 0.4661], ["Ta", 0.8964, 0.8903, 0.1708], ["O", 0.2323, 0.083, 0.0885], ["O", 0.0262, 0.3498, 0.8102], ["O", 0.5275, 0.3383, 0.1898], ["O", 0.7572, 0.957, 0.0764], ["O", 0.1841, 0.9264, 0.8847], ["Ta", 0.2026, 0.2439, 0.1208], ["Ta", 0.7135, 0.6924, 0.2423], ["O", 0.9958, 0.8675, 0.2898], ["O", 0.0797, 0.5966, 0.4145], ["Ta", 0.6445, 0.6788, 0.8348], ["Ta", 0.048, 0.8114, 0.8754], ["O", 0.76, 0.9682, 0.7211], ["Ta", 0.7845, 0.9715, 0.8856], ["O", 0.7153, 0.0802, 0.4838], ["O", 0.6901, 0.3704, 0.0169], ["Ta", 0.9628, 0.1923, 0.79], ["O", 0.275, 0.3953, 0.1535], ["O", 0.7005, 0.8414, 0.5274], ["Ta", 0.9564, 0.529, 0.3214], ["O", 0.1761, 0.7041, 0.9736], ["O", 0.8374, 0.4232, 0.7254], ["O", 0.8927, 0.4686, 0.4721], ["O", 0.1643, 0.8248, 0.4688], ["O", 0.6735, 0.0748, 0.9328], ["Ta", 0.2091, 0.141, 0.3903], ["Ta", 0.8036, 0.4125, 0.9003], ["O", 0.2453, 0.4325, 0.3905], ["O", 0.5457, 0.6744, 0.7042], ["Al", 0.0293, 0.8983, 0.4423], ["O", 0.8789, 0.3822, 0.2377], ["Ta", 0.8371, 0.5325, 0.6185], ["Ta", 0.829, 0.8442, 0.6232], ["O", 0.8997, 0.201, 0.3914], ["Al", 0.8662, 0.1093, 0.5071], ["Ta", 0.1097, 0.6811, 0.5601], ["Ta", 0.6935, 0.377, 0.1889], ["O", 0.3386, 0.586, 0.8307], ["O", 0.3821, 0.0172, 0.8369], ["O", 0.924, 0.0644, 0.8876], ["O", 0.9668, 0.7786, 0.5376], ["Ta", 0.3506, 0.6984, 0.971], ["O", 0.1483, 0.7815, 0.7178], ["O", 0.8601, 0.6424, 0.3284], ["Ta", 0.3848, 0.3834, 0.2709], ["O", 0.9802, 0.6641, 0.9002], ["O", 0.6734, 0.497, 0.5832], ["O", 0.9965, 0.5962, 0.6441], ["O", 0.8276, 0.7406, 0.1245], ["Al", 0.4304, 0.6693, 0.2446], ["O", 0.3641, 0.7664, 0.3439], ["O", 0.664, 0.4006, 0.3594], ["O", 0.709, 0.5441, 0.868], ["O", 0.9017, 0.9644, 0.5172], ["O", 0.13, 0.1738, 0.7899], ["O", 0.7451, 0.208, 0.1672], ["O", 0.9875, 0.879, 0.0246], ["O", 0.3747, 0.7887, 0.8108], ["O", 0.4388, 0.5268, 0.573], ["O", 0.7203, 0.8135, 0.8883], ["O", 0.4857, 0.0692, 0.0712], ["O", 0.2457, 0.2458, 0.5132], ["O", 0.9172, 0.1727, 0.638]]}, "run_times": ["r²SCAN and HSE06 on the channel's crystal in our DFT code (8 atoms): 44 s on 16 vCPUs (Intel Xeon).", "melt, quench and vibrations of the glass with PET-MAD, 6 runs (102 atoms): 797 to 1,451 s each on 4 vCPUs (AMD EPYC, Intel Xeon).", "r²SCAN relaxation of the glass in our DFT code, 6 runs (102 atoms): 92 to 294 s each on 16 vCPUs (AMD EPYC).", "levels of the glass in our DFT code, once with HSE06 and twice with dielectric-dependent PBE0, 6 runs (102 atoms): 207 to 438 s each on 16 vCPUs (AMD EPYC, Intel Xeon).", "melt and quench of the insulator on the channel with PET-MAD, 10 runs (226 atoms): 741 to 2,084 s each on 16 vCPUs (AMD EPYC, Intel Xeon).", "r²SCAN relaxation of the stack in our DFT code, 10 runs (226 atoms): 244 to 686 s each on 16 vCPUs (AMD EPYC, Intel Xeon)."]}